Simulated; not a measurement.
{"formula": "Cs3BaMg2Br9", "space_group": "P-3m1", "property": "orbital make-up of the electronic states", "method": {"name": "r²SCAN+rVV10, with Löwdin's projections of the states", "program": "our DFT code", "known_error": "In our tests on 61 crystals, our DFT code and VASP agreed within 0.05 eV on a centre and 1 point on a share nine times in ten, but another choice of orbitals often changes a share by 10 to 60% of itself, and typically moves a centre by 0.1 eV, or by 0.3 for an early metal's d and 0.7 for a metal's p."}, "notes": ["Our DFT code projects the states on free atoms' orbitals, made orthogonal by Löwdin's method, and our own script averages over energy, so counts and shares are approximate.", "A shell's centre is the mean energy of the middle 80% of its filled states, over all its element's atoms, and its marks are the means around their 10% and 90% points. Its count includes its share of the bonds, so a formally empty shell has one too.", "Energies are from the valence-band top, and states are counted down to −17 eV. A shell may have gaps between its marks, so its centre is a mean and needn't be a level. Weight in a distant band can pull a mark far out, and the centre too.", "The shares of the highest filled and the lowest empty state are means over any states that are degenerate with them. Those within 0.3 eV can differ, since a flatter band nearby can outweigh that state.", "The empty d shell of Ba is projected on for the shares, and not for the counts.", "The empty d shell of Cs isn't projected on, so the other atoms' shares take in part of that weight.", "The d shell of Ba is wide enough to take in part of the neighbours' states, so its weight in the filled states can be too high.", "These states are calculated without spin–orbit coupling, which would split Ba 5p, Br 4p and Cs 5p.", "The remaining notes are on the crystal's structure and ground state.", "The gap of a halide in r²SCAN+rVV10 is typically 25 to 35% too narrow, by our tests."], "caution": "Some of these results are doubtful; see the notes after them.", "values": {"filled_shells": {"Cs 5p": {"electrons_per_atom": 6.0, "centre_eV": -6.69, "lower_mark_eV": -6.8, "upper_mark_eV": -6.5}, "Ba 5p": {"electrons_per_atom": 6.0, "centre_eV": -11.06, "lower_mark_eV": -12.1, "upper_mark_eV": -10.6}, "Br 4p": {"electrons_per_atom": 5.8, "centre_eV": -1.18, "lower_mark_eV": -2.6, "upper_mark_eV": -0.3}}, "shares_within_0.3_eV_of_the_valence_band_top_percent": {"Br 4p": 99, "the rest": 1}, "shares_within_0.3_eV_of_the_conduction_band_bottom_percent": {"Br 4p": 6, "Ba 5d": 2, "the rest": 92}, "shares_of_the_highest_filled_state_percent": {"Br 4p": 100}, "shares_of_the_lowest_empty_state_percent": {"Br 4p": 3, "Ba 5d": 2, "the rest": 95}}, "structure": {"cell": {"a": 7.848, "c": 9.94}, "sites": [["Cs", "1a", 0, 0, 0], ["Cs", "2d", "1/3", "2/3", 0.3115], ["Ba", "1b", 0, 0, 0.5], ["Mg", "2d", "1/3", "2/3", 0.8496], ["Br", "3e", 0.5, 0, 0], ["Br", "6i", 0.1771, 0.8229, 0.6939]], "relaxed_in": "r²SCAN+rVV10", "starting_structure": "a calculated one from the Alexandria database"}, "ground_state": {"method": "r²SCAN+rVV10", "program": "our DFT code", "energy_above_hull_meV_per_atom": 58, "magnetic_order": "none"}, "notes_on_the_results": {"notes": ["The highest energy at which Cs 5p holds most of the states is −6.45 eV, and the next band begins 2.55 eV above that. The highest energy at which Ba 5p holds most of the states is −10.95 eV, and the next band begins 4.10 eV above that.", "The rest of the states lies in shells that aren't named, such as most elements' outer s, or in no orbital, as between the atoms. At the conduction-band bottom it is so large that the named shells are a poor description. Most metals' empty p shells aren't projected on, so their neighbours' counts and shares take in part of that weight."]}, "run_times": {"this_property": ["Our DFT code, r²SCAN+rVV10 single point with density of states, 2 runs (15 atoms, 48 k-points, 384-point k-mesh for the density of states): 24 to 39 s each on 16 vCPUs (Intel Xeon).", "Of these, the runs added for the analysis of the shells (methods run: r²SCAN+rVV10) used 10 vCPU-minutes.", "Of these, the runs added for the analysis of the band edges (methods run: r²SCAN+rVV10) used 6.4 vCPU-minutes.", "A calculation may also rest on runs that weren't added for it."]}}